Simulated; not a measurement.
{"formula": "Li2PtGa", "space_group": "F-43m", "property": "Raman spectrum", "method": {"name": "harmonic modes at Γ, from force constants by perturbation theory in r²SCAN", "program": "The DFT code, with our own scripts for the modes and their symmetries", "known_error": "In our tests on 8 metals, half of 23 measured Raman lines were met within 2.1%, but three were 13 to 15% off."}, "notes": ["The lines' areas aren't calculated.", "The k-points can move a metal's low modes far: in our tests a denser mesh raised one by half in one metal, and made a large imaginary one real in another.", "The values leave out spin–orbit coupling."], "caution": "Some of these results are doubtful; see the notes after them.", "structure": {"cell": {"a": 6.013}, "sites": [["Li", "4a", 0, 0, 0], ["Li", "4c", 0.25, 0.25, 0.25], ["Pt", "4b", 0.5, 0.5, 0.5], ["Ga", "4d", 0.75, 0.75, 0.75]], "relaxed_in": "r²SCAN", "starting_structure": "a measured one from the Crystallography Open Database"}, "values": {"lines_allowed_by_symmetry": 3, "strongest_line_cm-1": null, "strongest_line_percent_of_area": null, "strongest_line_efficiency_1e-9_per_cm_per_sr": null, "total_efficiency_1e-9_per_cm_per_sr": null, "lines": [{"frequency_cm-1": 149, "symmetry": "T2", "kinetic_energy_and_motion": "Ga 66%, Pt 29%"}, {"frequency_cm-1": 320, "symmetry": "T2", "kinetic_energy_and_motion": "Li 90%"}, {"frequency_cm-1": 429, "symmetry": "T2", "kinetic_energy_and_motion": "Li 99%"}], "optical_modes_by_where_symmetry_allows_them": {"Raman and infrared": "3T2"}}, "ground_state": {"method": "r²SCAN", "program": "dft", "energy_above_hull_meV_per_atom": 0, "magnetic_order": "none"}, "notes_on_the_results": {"notes": ["In r²SCAN the crystal has no gap, so any laser would be in resonance.", "A separate calculation of its harmonic spectrum, by frozen waves, found no imaginary mode at its own wavevectors."]}, "run_times": {"this_property": ["r²SCAN DFPT Γ-point phonons with their ground state (4 atoms, 16×16×16 k-mesh): 2.5 min on 16 vCPUs (Intel Xeon)."]}}